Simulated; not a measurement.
{"formula": "Ir2Se3", "space_group": "R-3c", "property": "large polarons", "method": {"name": "r²SCAN, by Fröhlich's model and Feynman's solution of it, from the band masses, the Born charges and the vibrations at Γ", "program": "dft", "known_error": "In our tests on six simple semiconductors and halides, the electrons' coupling lay within 20% of the value that follows from measurements in five (listed by Devreese, arXiv:cond-mat/0004497) and was half of it in CuCl (whose measured phonon we took from memory), and holes, edges of d or f bands and compounds of Pb, Bi or Po weren't tested."}, "notes": ["Spin–orbit coupling is left out. Where an edge is made of the levels of Ir or Se, other than s levels, it can change that carrier's mass severalfold, and the other values change with the mass.", "Masses are in electron masses, at the polar phonons' energy from each band edge, and α is the Fröhlich coupling. The model leaves out short-range forces, which can trap a carrier whatever its α.", "Here k is in the reciprocal vectors of the cell that is given."], "caution": "Some of these results are doubtful; see the notes after them.", "values": {"electron_frohlich_coupling": 0.059, "electron_polaron_binding_meV": 1.8, "electron_polaron_mass_m_e": 0.9, "hole_frohlich_coupling": 0.037, "hole_polaron_binding_meV": 1.1, "hole_polaron_mass_m_e": 0.43, "mean_longitudinal_polar_phonon_meV": 30}, "structure": {"cell": {"a": 6.32, "c": 16.554}, "sites": [["Ir", "12c", 0, 0, 0.1485], ["Se", "18e", 0.2967, 0, 0.25]], "relaxed_in": "r²SCAN", "starting_structure": "a calculated one from the Alexandria database"}, "ground_state": {"method": "r²SCAN", "program": "dft", "energy_above_hull_meV_per_atom": 47, "magnetic_order": "none"}, "notes_on_the_results": {"notes": ["ε∞ is 19.59 and ε₀ is 20.7, and 1/ε∞ − 1/ε₀, as a mean over directions, is 0.00283. The longitudinal polar modes that screen most lie between 25 and 33 meV.", "Electrons, at the zone-boundary point k = (0, 0.5, 1): the conductivity mass is 0.89, and α uses ⟨√m⟩² = 0.94. Summed over the polar modes, α is 0.06, and with a mean phonon of 30 meV the length √(ħ/2mω) is 11.6 Å. The polaron is bound by 1.8 meV, and its mass is 0.90.", "Holes, at Γ: the conductivity mass is 0.42, and α uses ⟨√m⟩² = 0.38. Summed over the polar modes, α is 0.04, and with a mean phonon of 30 meV the length √(ħ/2mω) is 18.3 Å. The polaron is bound by 1.1 meV, and its mass is 0.43. Another valley at a point near k = (0.25, 0, 0.77), 0.09 eV further from the gap, is left out.", "Each band within 0.12 eV of an edge is calculated out to 0.4 Å⁻¹ from it, and interpolated smoothly between the calculated directions. The conductivity mass is from the carriers' mean squared speed in those bands, by Boltzmann's weights. Their kT is set to two fifths of the phonons' energy, so that a parabolic band's current would be carried at that energy.", "For the coupling and the range of masses, a band is taken as a parabola in each direction, which understates α and the polaron's mass where it flattens further out. Where it doesn't reach the phonons' energy, the parabola is fitted where it comes nearest to that, and is rough. In the coupling, a split-off band counts by its Boltzmann factor at 300 K, or is left out if it's over 0.04 eV away and flat in some direction. A polaron's mass is the conductivity mass times the factor that Feynman's whole solution gives for the ellipsoid that best fits its band.", "With so narrow a calculated gap, ε∞ and a light band's mass can be far off, and the polarons' values with them.", "The remaining notes are on the crystal's structure and ground state.", "At its size, the gap in r²SCAN is typically 20 to 40% too narrow, by our tests, and can be under half the real one."]}, "run_times": {"this_property": ["r²SCAN DFPT Γ-point phonons, permittivity and Born charges with their ground state (10 atoms, 5×5×5 k-mesh, further k-points of its own for the field's response): 85 s on 16 vCPUs (Intel Xeon).", "r²SCAN single point with band energies, 4 runs (10 atoms, 5×5×5 k-mesh): from 5 s (bands at 15 k-points) to 13 s (bands at 98 k-points) on 4 vCPUs (AMD EPYC), summing to 34 s.", "r²SCAN single point with band energies, 3 runs (10 atoms, 5×5×5 k-mesh, bands at 15 k-points): 6 to 12 s each on 4 vCPUs (Intel Xeon), summing to 28 s.", "Together these used 27 vCPU-minutes."]}}